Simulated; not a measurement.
{"formula": "Gd3RuO7", "space_group": "Cmc2_1", "property": "lattice thermal conductivity", "of": {"temperature_K": 300}, "method": {"name": "the phonons' Boltzmann equation with three-phonon, four-phonon and isotope scattering but none by spins, and wave-like tunnelling between branches, on forces from r²SCAN", "program": "The DFT code, phono3py 4.13 and FourPhonon 1.3, with our own scripts for the force constants", "known_error": "In our test of r²SCAN near 300 K on 7 crystals with such strongly damped phonons, it was typically a factor of 1.4 from the measured value, and mostly too low. None of those was a metal or a magnet, or held hydrogen."}, "notes": ["The crystal is taken as perfectly ordered, and any mixing of its elements on one kind of site, as in a solid solution, would usually lower the conductivity, and greatly if their masses differ widely.", "The conductivity is a mean over directions, for the perfect lattice as it is at 0 K, whether or not that survives to this temperature.", "The force constants were fitted to the forces in 70 randomly displaced supercells, with Born charges found by perturbation theory with PBEsol+U, on the crystal as relaxed in that.", "The strongest bonds set the cubic forces' share, which says little of a loosely held atom.", "The carriers' medians are weighted by the heat that each mode carries, and that of the free path needn't be the product of the other two. These medians follow whichever modes still carry the heat, so more scattering can raise them.", "The carriers' speed along a direction is only its part that way, and the figures that name no direction are of the mean.", "Branches are counted from the lowest at each wavevector.", "The phonons' mesh has 250 wavevectors, and a listed mode's share of the heat is that of all its equivalent wavevectors together. The modes nearest Γ also stand for the longer waves that the mesh misses, so their shares, and those of the lowest frequencies, depend on the mesh. The four-phonon rates are sampled at random, so the lifetime and share of a mode that is scattered mostly that way can be far off.", "Tunnelling between branches is in the conductivity, and is left out of the shares of the heat and of the medians. Tunnelling isn't calculated again for any figure in grains, with one isotope or without four-phonon scattering.", "The grains' walls are taken to scatter every phonon.", "The heat capacity and the diffusivity too are the vibrations' alone.", "Wavevectors q are in the reciprocal axes of the conventional cell.", "The remaining notes are on the crystal's structure and ground state.", "r²SCAN can choose the wrong magnetic order, or give one to a crystal that really has none."], "caution": "Some of these results are doubtful; see the notes after them.", "structure": {"cell": {"a": 10.626, "b": 7.397, "c": 7.38}, "sites": [["Gd", "4a", 0, 0.0333, 0], ["Gd", "8b", 0.2247, 0.2984, 0.2572], ["Ru", "4a", 0, 0.4988, 0.5088], ["O", "4a", 0, 0.416, 0.2586], ["O", "8b", 0.1255, 0.3063, 0.9695], ["O", "8b", 0.1304, 0.3254, 0.5485], ["O", "8b", 0.1327, 0.0243, 0.2569]], "relaxed_in": "r²SCAN", "starting_structure": "a calculated one from the Materials Project"}, "values": {"conductivity_W_per_m_K": 2.2, "conductivity_by_axis_W_per_m_K": {"a": 1.9, "b": 1.5, "c": 3.2}, "isotopically_pure_conductivity_W_per_m_K": 2.2, "conductivity_in_100_nm_grains_W_per_m_K": 1.8, "lattice_thermal_diffusivity_mm2_per_s": 0.87, "isochoric_heat_capacity_MJ_per_m3_K": 2.52, "heat_carriers": {"median_free_path_nm": 15, "median_speed_km_per_s": 2.7, "median_lifetime_ps": 4.8, "percent_of_heat_capacity_that_carries_half_the_heat": 0.44}, "heat_carriers_along_the_best_direction": {"median_speed_km_per_s": 2.6, "median_lifetime_ps": 4.2, "percent_of_heat_capacity_that_carries_half_the_heat": 0.35}, "heat_carriers_along_the_worst_direction": {"median_speed_km_per_s": 1.6, "median_lifetime_ps": 2.5, "percent_of_heat_capacity_that_carries_half_the_heat": 0.49}, "frequency_below_which_heat_is_carried_cm-1": {"50%": 51, "90%": 274}, "percent_of_heat_by_frequency_cm-1": {"0 to 50": 48, "50 to 100": 21, "100 to 150": 7, "150 to 200": 8, "200 to 250": 4, "250 to 300": 3, "300 to 350": 2, "350 to 400": 1, "400 to 450": 1, "450 to 500": 1, "over 500": 4}, "percent_of_heat_by_branch": {"1": 15, "2": 32, "3": 13, "4": 2, "5": 2, "6": 1, "7 to 66": 34}, "modes_that_carry_the_most_heat": [{"branch": 2, "at": "q = (1/5, 0, 0)", "equivalent_wavevectors": 2, "frequency_cm-1": 22, "speed_km_per_s": 3.5, "lifetime_ps": 63, "percent_of_heat": 6.5}, {"branch": 1, "at": "q = (0, 0, 1/5)", "equivalent_wavevectors": 2, "frequency_cm-1": 26, "speed_km_per_s": 2.7, "lifetime_ps": 55, "percent_of_heat": 6.0}, {"branch": 2, "at": "q = (1/5, 1/5, 0)", "equivalent_wavevectors": 4, "frequency_cm-1": 33, "speed_km_per_s": 2.9, "lifetime_ps": 25, "percent_of_heat": 4.6}, {"branch": 2, "at": "q = (1/5, 0, 1/5)", "equivalent_wavevectors": 4, "frequency_cm-1": 33, "speed_km_per_s": 2.8, "lifetime_ps": 25, "percent_of_heat": 4.5}, {"branch": 2, "at": "q = (0, 0, 1/5)", "equivalent_wavevectors": 2, "frequency_cm-1": 32, "speed_km_per_s": 3.4, "lifetime_ps": 26, "percent_of_heat": 4.5}, {"branch": 3, "at": "q = (0, 0, 1/5)", "equivalent_wavevectors": 2, "frequency_cm-1": 51, "speed_km_per_s": 4.7, "lifetime_ps": 13, "percent_of_heat": 4.3}, {"branch": 2, "at": "q = (1/5, 1/5, 1/5)", "equivalent_wavevectors": 8, "frequency_cm-1": 42, "speed_km_per_s": 2.7, "lifetime_ps": 10, "percent_of_heat": 2.9}, {"branch": 3, "at": "q = (1/5, 0, 0)", "equivalent_wavevectors": 2, "frequency_cm-1": 37, "speed_km_per_s": 5.8, "lifetime_ps": 9.1, "percent_of_heat": 2.6}], "heat_capacity_weighted_anharmonic_linewidth_percent_of_frequency": 4.2, "cubic_forces_at_classical_thermal_displacements_percent_of_harmonic": 15, "four_phonon_percent_of_heat_carrying_phonons_scattering": 19, "tunnelling_percent_of_conductivity": 25}, "ground_state": {"method": "r²SCAN", "program": "dft", "energy_above_hull_meV_per_atom": 0, "magnetic_order": "ferrimagnetic", "kind_of_order_is_decided_in_this_method": false}, "notes_on_the_results": {"notes": ["The forces are those of the ferrimagnetic state that was calculated, at 0 K. Its spins then have less symmetry than the crystal, so the fit averages the force constants over their domains, and misses the harmonic forces by 0.3%. Heat that the spins carry is left out, and so is their scattering of phonons. That scattering would lower the lattice's part, above all where the spins are disordered. In our test at 300 K, MnF₂, MnO and MnTe, and NiO and Fe₂O₃ with a U, came out at 0.7 to 1.4 times their measured conductivities, but Cr₂O₃ at 3.4 times.", "The conductivity would be 28% higher without four-phonon scattering, and unchanged in the relaxation-time approximation.", "Our own correction for the longest sound waves, which phono3py's mesh samples poorly, gives 13% of the conductivity.", "At 300 K its phonons are strongly damped. Heat then also shifts their frequencies, which is left out, and can change the value by a third or more.", "A separate calculation of its harmonic spectrum, by frozen waves, found no imaginary mode at its own wavevectors.", "The remaining notes are on the crystal's structure and ground state.", "The crystal's relaxation began in space group Cmcm with 22 atoms in the primitive cell, and didn't keep that symmetry.", "The magnetic order is undecided, since the lowest states are too close to rank with confidence.", "Without a U, the gap in r²SCAN of a compound with moments on an open d shell can be several times too narrow.", "The ground state leaves out spin–orbit coupling, which is strong on Ru, and can change or remove the moments, and with them the order and any gap."]}, "run_times": {"this_property": ["Drawing of randomly displaced supercells: 2 s on 4 vCPUs (AMD EPYC).", "r²SCAN single point, 74 runs (spin-polarised): from 34 s (66 atoms, 2×2×2 k-mesh) to 4.1 min (110 atoms, 18 k-points) on 16 vCPUs, summing to 1.7 h.", "PBEsol+U single point (22 atoms, 36 k-points, spin-polarised): 50 s on 4 vCPUs (AMD EPYC).", "PBEsol+U single point, 2 runs (22 atoms, spin-polarised): 54 s (144 k-points) and 77 s (192 k-points) on 16 vCPUs (AMD EPYC).", "PBEsol+U relaxation (22 atoms, 64 k-points, spin-polarised, 7 steps): 61 s on 16 vCPUs (AMD EPYC).", "PBEsol+U single point with band energies, 2 runs (22 atoms, 144 k-points, spin-polarised): 59 s (bands at 44 k-points) and 1.7 min (bands at 251 k-points) on 16 vCPUs (AMD EPYC).", "PBEsol+U DFPT permittivity and Born charges with their ground state, with its SCF unconverged (22 atoms, 90 k-points, spin-polarised): 5.0 min on 16 vCPUs (AMD EPYC).", "PBEsol+U DFPT permittivity and Born charges with their ground state (22 atoms, 90 k-points, 384-point k-mesh for the field's response in a reduced basis, spin-polarised): 15 min on 32 vCPUs (Intel Xeon).", "phono3py and FourPhonon, phonon Boltzmann transport with three-phonon scattering and randomly sampled four-phonon processes, after a fit of force constants to given forces (22 atoms, 250 three-phonon q-points): 6.0 min on 16 vCPUs (AMD EPYC).", "Together these used 40 vCPU-hours."]}}